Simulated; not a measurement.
{"fragment": "SiCl3N(CH3)2", "formula": "SiC2H6NCl3", "face": "C54-TiSi₂(111)", "about": "Part of a network of reactions for the thermal atomic layer deposition of TiSi2 on itself. The slab was cut from the crystal at rev-vdW-DF2's lattice (a = 4.805, b = 8.267, c = 8.541 Å), and is 6.9 Å thick, with its lowest 42% of atoms held and Si outermost. In rev-vdW-DF2 it had the lowest surface energy of 26 endings of 9 low-index faces that aren't polar, each in its smallest cell, at chemical potentials midway between those of the film's equilibria with its two neighbouring solids. In rev-vdW-DF2's tests of this slab with Cl, CO and an adatom, a finer k-mesh than the energies' moved an energy of adsorption by up to 0.01 eV (1.1%), a wider cell (where the site was the same) by 0.006 eV (0.5%), and more held layers by 0.04 eV (3.5%), where the percentages are of those energies' mean size. The film is taken to be this form of the crystal, though it may grow in another, or be amorphous.", "method": "Plane-wave PAW DFT. rev-vdW-DF2 made the structures and vibrations, from starts that learned potentials proposed, and r²SCAN+rVV10, optB88-vdW and RPBE are single points on those structures. optB88-vdW is close kin to rev-vdW-DF2, so their agreement shows little, and RPBE has no dispersion, so it binds large fragments too weakly. A star marks what is adsorbed. Each fragment is alone in its cell on a clean face, where a film that grows is crowded and rough. Energies are electronic, with no zero-point energy unless they say so. The slab is Ti24Si48, with its lowest 30 atoms held, in a cell of 1.36 nm² by 25 Å, with a dipole correction. Its k-mesh is 2×2 shifted for structures and 3×3 for energies, which are extrapolated from a Gaussian smearing of 0.2 eV. Each energy had a search for lower electronic states. rev-vdW-DF2's also tested for a magnet, and the other methods have spin only where it found one. Free molecules and solids were relaxed in rev-vdW-DF2 too, in cells and meshes of their own, and each method has one cutoff for them and the slab. Atoms count as bonded within 1.22 times the sum of their covalent radii plus 0.1 Å, and hollows of different stacking aren't told apart. Wavenumbers are with the slab held still, so by the reduced mass the stretch of a bond to one of its atoms is too low, by up to about half where that atom is much the lighter.", "search": "The learned potential PET-MAD relaxed 112 starts, which were made by bringing the free molecule down onto the face, so a form that lies behind a barrier isn't among them. It then tried 96 changes to the lowest. Another learned potential relaxed 144 more starts. DFT relaxed 5 of the proposed structures.", "known_errors": ["Against 9 binding energies of H, O and small molecules on Ru, Rh and Ir, derived from measurements, the mean absolute error was 0.33 eV (29% of the mean size) in rev-vdW-DF2, 0.49 (43%) in r²SCAN+rVV10, 0.33 (29%) in optB88-vdW and 0.29 (25%) in RPBE. In rev-vdW-DF2, all of them were too strong. RPBE's error is mostly that of NH₃ and two alkanes, which it binds too weakly or not at all. In rev-vdW-DF2, 7 differences between them of over 0.2 eV (0.61 on average) were 25% off, and 100% had the right sign. So rev-vdW-DF2 missed our pass mark (0.2 eV and 25%, with differences under 50% off and 85% right in sign). Trends between faces are barely tested. No measured case had a halogen, a precursor or a large ligand, or was on Mo or a compound.", "A random 75 early fragments were searched again, about three times as hard and from another seed. In rev-vdW-DF2 that found a state over 0.1 eV lower (3% of a mean formation energy) in 6 of them, by at most 0.8 eV. The larger ones among them had had about 50 to 65 starts on PET-MAD, where later ones have 112."], "adsorption_energy_eV": {"reaction": "SiCl3N(CH3)2(g) → SiCl3N(CH3)2*", "rev-vdW-DF2": -0.67, "r²SCAN+rVV10": -0.67, "optB88-vdW": -0.79, "RPBE": 0.33, "range": "1.12 eV, 182% of their mean size (0.12 eV without RPBE)", "signs": "differ, but only by RPBE's"}, "formation_energy_eV": {"reaction": "2 CH4(g) + NH3(g) + SiH4(g) + 3 HCl(g) → SiCl3N(CH3)2* + 6 H2(g)", "rev-vdW-DF2": -1.75, "r²SCAN+rVV10": -1.68, "optB88-vdW": -2.01, "RPBE": 0.14, "range": "2.15 eV, 154% of their mean size (0.33 eV without RPBE)", "signs": "differ, but only by RPBE's"}, "desorption": {"about": "Whole, by detailed balance with an ideal gas, assuming that every collision sticks with no barrier, on 15 sites a nm². It may react sooner. The adsorbate's atoms vibrate harmonically on a rigid slab, with imaginary modes and those under 50 cm⁻¹ raised to that, which understates the entropy of what is loosely bound.", "°C": [200, 300, 400], "rev-vdW-DF2_zero_point_change_on_adsorbing_eV": 0.02, "free_energy_of_adsorption_at_10_Pa_eV": {"rev-vdW-DF2": [0.69, 0.96, 1.23], "r²SCAN+rVV10": [0.68, 0.95, 1.22], "optB88-vdW": [0.57, 0.84, 1.1]}, "log10_rate_constant_per_s": {"rev-vdW-DF2": [11.2, 12.2, 12.9], "r²SCAN+rVV10": [11.1, 12.1, 12.8], "optB88-vdW": [9.8, 11.1, 12.0], "range": [1.4, 1.1, 0.9]}, "unbound_at_this_structure_or_too_weakly_bound_for_a_rate_in": ["RPBE"]}, "in_rev-vdW-DF2": {"bonded": "no bond to the slab", "bonds_to_the_slab_Å": "none, and the nearest contact is 2.75 Å", "own_bonds_Å": {"C1–N5": 1.47, "N5–C6": 1.47, "N5–Si10": 1.73, "Si10–Cl11": 2.04, "Si10–Cl12": 2.04, "Si10–Cl13": 2.06}, "bader_charge_e": -0.01, "bader_charges_e": {"C1": 0.3, "N5": -1.44, "C6": 0.3, "Si10": 2.91, "Cl11": -0.74, "Cl12": -0.74, "Cl13": -0.73}, "work_function_eV": {"clean": 4.68, "with_it": 4.36}, "largest_move_of_a_slab_atom_Å": 0.03, "wavenumbers_cm-1": "19 27 32 42 43 48 114 139 143 174 182 210 220 234 320 331 365 442 571 593 679 942 1037 1077 1122 1128 1241 1393 1417 1424 1437 1438 1457 2902 2905 2953 2962 3022 3028", "poses_and_their_eV_above_it_on_the_structures_mesh": [["no bond to the slab", 0.0], ["no bond to the slab", 0.02]], "structure_Å": "C1 0.00 0.00 2.85; H2 -0.03 -0.42 3.87; H3 1.03 0.26 2.59; H4 -0.35 -0.77 2.14; N5 -0.88 1.18 2.73; C6 -2.29 0.82 2.96; H7 -2.44 0.41 3.98; H8 -2.59 0.06 2.23; H9 -2.94 1.70 2.83; Si10 -0.33 2.65 3.44; Cl11 1.60 3.01 2.87; Cl12 -1.53 4.19 2.85; Cl13 -0.38 2.56 5.50"}, "run_times": ["a search for a fragment's poses with the learned potential PET-MAD (85 atoms): 1,061 s on 16 vCPUs (AMD EPYC).", "relaxations with a learned potential, and not DFT (85 atoms): 17 s on one shared H100.", "rev-vdW-DF2 relaxation of a slab, 6 runs (72 to 85 atoms): 25 to 339 s each on 16 vCPUs (AMD EPYC).", "rev-vdW-DF2 single point on a slab, with a search for lower electronic states, 3 runs (72 to 85 atoms): 14 to 272 s each on 16 vCPUs (AMD EPYC).", "r²SCAN+rVV10 single point on a slab, with a search for lower electronic states, 2 runs (72 to 85 atoms): 85 to 193 s each on 16 vCPUs (AMD EPYC).", "optB88-vdW single point on a slab, with a search for lower electronic states, 2 runs (72 to 85 atoms): 27 to 77 s each on 16 vCPUs (AMD EPYC).", "RPBE single point on a slab, with a search for lower electronic states, 2 runs (72 to 85 atoms): 19 to 59 s each on 16 vCPUs (AMD EPYC).", "rev-vdW-DF2 force constants of an adsorbate by finite differences in the DFT code, 3 runs (85 atoms): 367 to 480 s each on 16 vCPUs (AMD EPYC)."]}